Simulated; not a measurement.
{"formula": "TaCoRh2", "space_group": "P4/mmm", "property": "magnetocrystalline anisotropy and orbital moments", "method": {"name": "r²SCAN with spin–orbit coupling, in the projected form, by second variation, summed by tetrahedra", "program": "dft", "known_error": "On 20 ferromagnetic metals in our tests, given their measured structures and orders, it had the measured easy direction for 16 and the anisotropy constant within a factor of two for 10, but another order can reverse its sign. r²SCAN has no unique form for spins that can tilt. On 60 random magnets with small cells, in the DFT code but with smearing, older PAW data and coarser k-meshes, the spin–orbit part in its multicollinear form, which we trust less, differed from the projected form's by a median of 21%, and had the other sign for 6. In the projected form, second variation came within 10% of self-consistent runs for 56 of the 58 of those that had both."}, "notes": ["With so heavy an element, second variation can be a third off a self-consistent result.", "The anisotropy is for 0 K, and includes the dipolar energy. We haven't tested the orbital moments against measurements.", "The remaining notes are on the crystal's structure and ground state.", "r²SCAN puts the magnetic metals Cr, Fe and Co too low in energy beside many of their compounds, so one that has been made can seem unstable, most of all where that element is among its competing phases.", "r²SCAN can give a metal moments that are too large, or that the real one lacks, and can choose the wrong order."], "structure": {"cell": {"a": 3.866, "c": 3.713}, "sites": [["Ta", "1a", 0, 0, 0], ["Co", "1c", 0.5, 0.5, 0], ["Rh", "2e", 0, 0.5, 0.5]], "relaxed_in": "r²SCAN", "starting_structure": "a calculated one from the Alexandria database"}, "values": {"anisotropy_constant_MJ_per_m3": -1.86, "anisotropy_energy_meV_per_magnetic_atom": -0.64, "easy_plane_at_right_angles_to": "c", "direction_is_clear_of_the_k_point_error": true, "field_that_turns_it_out_of_the_plane_T": 14, "spin_magnetisation_T": 0.34, "orbital_moments_μB": {"spins along c": {"Ta": -0.012, "Co": 0.09, "Rh": 0.009}, "spins along a": {"Ta": -0.012, "Co": 0.085, "Rh": 0.006}}}, "ground_state": {"method": "r²SCAN", "program": "dft", "energy_above_hull_meV_per_atom": 12, "magnetic_order": "ferromagnetic"}, "notes_on_the_results": {"notes": ["Spin–orbit coupling is added to the collinear state by second variation. In r²SCAN the spin moments within atomic spheres are Ta −0.20, Co 1.72, Rh 0.18 μB.", "The spins lie in the plane at right angles to c. Along c they cost 0.64 meV per magnetic atom more, so K = −1.86 MJ/m³, to within about 0.12 from the k-points and how they are summed.", "In meV per magnetic atom, the energy along a less that along c is made of −0.59 from spin–orbit coupling in second variation with smearing, −0.07 from removing the smearing and +0.01 from the dipolar fields between the atoms (without a sample's shape). Half the change in each element's spin–orbit energy is Ta −0.35, Co −0.24, Rh +0.10. That splits what two elements cause together equally between them, and would add up to the first part if second order were exact.", "Orbital moments are means over a site's atoms, projected on orthogonalised (Löwdin) atomic orbitals, in second variation, and positive where parallel to the atom's spin.", "As a magnet it has no easy axis, and so no magnetic hardness.", "The dipolar part is summed over the spin density of the run without spin–orbit coupling. It leaves out each atom's field on itself, taking an atom to be all the points that lie nearest to it.", "In its projected form, r²SCAN sees the spin density only along the direction that is being tested, so a tilt of the spins away from that direction has no exchange field.", "By the DFT code's own check, the state without spin–orbit coupling may be unstable. No lower one was sought, and it could have another anisotropy.", "The finest k-mesh has 18,522 points. The directions' energies are summed on it by tetrahedra, which have no smearing but converge more slowly with the k-mesh. The density, the spin and orbital moments and the elements' shares have a Gaussian smearing of 0.1 eV. The PAW data and the cutoff, of 561 eV, are the defaults of the DFT code."]}, "run_times": {"this_property": ["r²SCAN single point (4 atoms, 686 k-points, spin-polarised): 30 s on 4 vCPUs (Intel Xeon).", "NumPy and SciPy, dipolar sum over the spin density: 2 s on 4 vCPUs (Intel Xeon).", "r²SCAN single point with force-theorem magnetic anisotropy, continued from the converged state, 2 runs (4 atoms, 686 k-points, spin-polarised): 2.5 min (5,488-point k-mesh for the non-self-consistent bands) and 6.9 min (18,522-point k-mesh for the non-self-consistent bands) on 4 vCPUs (Intel Xeon).", "Together these used 40 vCPU-minutes."]}}